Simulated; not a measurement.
{"formula": "Ca2ErRuO6", "space_group": "P2_1/c", "property": "magnetic ground state among collinear orders", "method": {"name": "r²SCAN", "program": "our DFT code", "known_error": "On insulators without a U in our tests, it told rightly whether a magnet has a net moment or is an antiferromagnet in 124 of 135, missed measured ordered moments by 0.4 μB on average, and gave an order to 9 of 22 that really have none. Its competing phases and elements may have used any of our builds. Put on one zero, their energies agreed within 0.13 meV per atom in nine of ten, but about one magnetic run in fifty ended in another state."}, "notes": ["The moments are spins alone, and a site's is that within a sphere whose radius is about 0.4 of its atom's shortest bond. That holds only a third to three quarters of a 4d or 5d ion's spin.", "A label such as O1 counts that element's sites, in the structure's order.", "Er is calculated as trivalent, with its 4f electrons held in the core, so their moment and levels are left out. Its PAW file is pslibrary's, regenerated with an added f projector that was set by agreement with VASP."], "caution": "Some of these results are doubtful; see the notes after them.", "values": {"magnetic_order_without_4f_moments": "antiferromagnetic", "kind_of_order_is_decided_in_this_method": true, "net_moment_without_4f_moments_μB_per_formula_unit": 0.0, "site_moments_without_4f_moments_μB": {"Ru": [1.6, -1.6], "O1": [0.1, -0.1], "O2": [0.12, -0.12], "O3": [0.1, -0.1]}, "list_of_orders": [{"order": "the ground state's order (spins opposed in none of the Ru–Ru pairs at 5.52 Å, all at 5.60 Å and none at 5.74 Å)", "energy_meV_per_magnetic_atom": -27}, {"order": "spins opposed in all of the Ru–Ru pairs at 5.52 Å, half at 5.60 Å and all at 5.74 Å", "energy_meV_per_magnetic_atom": -27}, {"order": "spins opposed in none of the Ru–Ru pairs at 5.52 Å, half at 5.60 Å and all at 5.74 Å", "energy_meV_per_magnetic_atom": -24}, {"order": "spins opposed in all of the Ru–Ru pairs at 5.52 Å, all at 5.60 Å and none at 5.74 Å", "energy_meV_per_magnetic_atom": -24}, {"order": "parallel spins", "energy_meV_per_magnetic_atom": 0}]}, "structure": {"cell": {"a": 5.522, "b": 5.736, "c": 9.628, "beta": 124.53}, "sites": [["Ca", "4e", 0.2652, 0.0566, 0.749], ["Er", "2a", 0, 0, 0], ["Ru", "2d", 0.5, 0, 0.5], ["O", "4e", 0.1601, 0.041, 0.2667], ["O", "4e", 0.2675, 0.6871, 0.0531], ["O", "4e", 0.3786, 0.2166, 0.0598]], "relaxed_in": "r²SCAN", "starting_structure": "a calculated one from the Alexandria database"}, "ground_state": {"method": "r²SCAN", "program": "our DFT code", "energy_above_hull_meV_per_atom": 0}, "notes_on_the_results": {"notes": ["By their coarse meshes of k-points, the list's energies can be several meV off.", "Learned potentials relaxed some other structures of this formula and put them higher, and DFT didn't calculate them, so one may still be lower.", "Spins are parallel out to 5.52 Å, and opposed in all of the Ru–Ru pairs at 5.60 Å and in all at 5.64 Å. The spins form alternating (001) layers, 4.0 Å apart.", "This is the lowest state found from nine collinear starts. The list's distances and energies, per Ru, are from rougher runs with fewer k-points, on the structure relaxed from parallel spins. With the full k-points, and relaxed only where that promised a gain, this state lies 27 meV per Ru below parallel spins. Relaxing this order promised next to no gain, so its structure is the one to which the parallel start relaxed. The list leaves out further states, from −21 up.", "Without a U, the gap in r²SCAN of a compound with moments on an open d shell can be several times too narrow.", "The ground state leaves out spin–orbit coupling, which is strong on Ru, and can change or remove the moments, and with them the order and any gap."]}}